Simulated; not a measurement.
{"formula": "K2MgB4N4H20", "space_group": "I4_1/a", "property": "refractive index and optical absorption", "method": {"name": "r²SCAN by independent particles, moved to HSE06's gap, without excitons, local fields, phonons or spin–orbit coupling", "program": "dft", "known_error": "In our tests on 54 crystals with direct gaps over 1.2 eV, it missed the refractive index measured below the gap by 3% on average, while Abbe numbers were about a quarter too high, and absorption near the edge was often only half the measured."}, "notes": ["The onsets share the error of HSE06's gap. In our tests on 19 crystals other than halides to which it gave over 6 eV, HSE06 missed the measured gap, mostly an edge of absorption, by 0.65 eV on average, and was usually too narrow.", "The remaining notes are on the crystal's structure and ground state.", "The gap in r²SCAN is typically 20 to 30% too narrow, by our tests."], "structure": {"origin_choice": 2, "cell": {"a": 9.523, "c": 13.433}, "sites": [["K", "8c", 0, 0, 0], ["Mg", "4b", 0, 0.25, 0.625], ["B", "16f", 0.0217, -0.0092, 0.7545], ["N", "16f", 0.1114, 0.1211, 0.7217], ["H", "16f", -0.0072, 0.0906, 0.316], ["H", "16f", 0.076, 0.4257, 0.1765], ["H", "16f", 0.0717, 0.3872, 0.4669], ["H", "16f", 0.095, 0.4704, 0.7822], ["H", "16f", 0.1596, 0.4557, 0.5564]], "relaxed_in": "r²SCAN", "starting_structure": "a measured one from the Crystallography Open Database"}, "values": {"refractive_index_at_long_wavelengths": 1.53, "electronic_permittivity": 2.35, "refractive_index_at_589_nm": 1.55, "refractive_index_at_589_nm_by_polarisation": {"across c": 1.54, "along c": 1.55}, "birefringence_at_long_wavelengths": 0.009, "birefringence_at_589_nm": 0.01, "abbe_number": 53, "onset_of_direct_absorption_at_1_per_μm_eV": 6.61, "onset_above_band_gap_eV": 0.29, "onset_of_direct_absorption_at_10_per_μm_eV": 7.44, "direct_absorption_at_589_nm_per_μm": 0, "efficiency_of_an_ideal_solar_cell_0.5_μm_thick_by_direct_absorption_percent": 0.0}, "ground_state": {"method": "r²SCAN", "program": "dft", "energy_above_hull_meV_per_atom": 34, "magnetic_order": "none"}, "notes_on_the_results": {"notes": ["Every transition is moved up by 0.96 eV, which makes the least direct gap 6.40 eV, as in HSE06. The band gap in HSE06 is 6.33 eV, and without phonons nothing is absorbed between the two.", "The transition across r²SCAN's least direct gap, at Γ, is weak: its Kane energy 2|p|²/m is 0.13 eV, as a mean over polarisations (0.00 across c and 0.40 along c). That is summed over the 3 transitions within about 0.03 eV of the lowest. The first transition at that point whose mean Kane energy is 1 eV or more lies 1.58 eV higher.", "The polarisations' onsets lie close together: their spread, from where one reaches 1 per μm to where all do, is 0.01 eV.", "Up to 13 eV, the mean ε₂, smoothed, has peaks of 2.3 at 8.8 eV, 2.8 at 9.6 eV and 2.8 at 11.0 eV."]}, "run_times": {"this_property": ["HSE06 single point with band energies (62 atoms, 2×2×2 k-mesh, bands at 1 k-point): 21 s on 16 vCPUs (AMD EPYC).", "r²SCAN single point with independent-particle optics, 2 runs (62 atoms, 3×3×3 k-mesh): 11 s (1 k-point for the optics, 100 empty bands) and 2.1 min (149 empty bands) on 16 vCPUs (AMD EPYC).", "Together these used 43 vCPU-minutes."]}}